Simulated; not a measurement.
{"material": "amorphous Al₇₃Ta₂₇ oxide", "nominal_atomic_percent": {"Al": 26.35, "O": 63.9, "Ta": 9.75}, "how_its_cells_were_made": "The learned potential PET-MAD-S 1.6 cooled 6 melts of about 100 atoms (starting temperature 3700 to 4300 K) at 82 to 95 K/ps, with its pressure corrected to DFT's, to 45% of their starting temperature, and then to 300 K in a few ps. VASP, in r²SCAN+rVV10 without spin, then relaxed each glass's atoms and volume at 0 K. Springs kept the hot anions from pairing. So fast a quench leaves more disorder than a real glass has, and the composition may really crystallise or unmix.", "cell": "Number 4 of 6. One cell's values scatter about the glass's.", "atoms_in_the_cell": {"Al": 26, "O": 64, "Ta": 10}, "structure": {"method": "A learned potential's quench, last relaxed in r²SCAN+rVV10 by our DFT code.", "cubic_cell_side_angstrom": 10.574, "positions_angstrom": {"Al": [[2.66, 6.24, 0.58], [6.76, 7.47, 9.63], [5.31, 6.6, 5.9], [0.14, 5.95, 8.59], [3.66, 9.16, 10.33], [7.69, 1.73, 6.22], [4.09, 10.44, 2.94], [4.47, 2.43, 3.65], [9.52, 3.27, 4.64], [0.79, 5.23, 5.7], [4.57, 2.7, 6.95], [1.4, 3.11, 2.71], [6.36, 4.24, 4.68], [10.0, 0.22, 6.37], [7.42, 3.52, 2.25], [8.02, 6.7, 3.29], [1.82, 0.26, 4.31], [8.03, 2.93, 10.33], [5.4, 1.44, 0.56], [10.36, 0.62, 0.01], [8.74, 6.0, 0.52], [0.26, 6.07, 3.11], [2.14, 8.32, 2.45], [0.36, 3.5, 10.27], [10.23, 8.23, 4.81], [1.31, 2.7, 7.07]], "O": [[7.91, 3.44, 5.69], [7.07, 0.06, 5.78], [5.9, 3.44, 3.11], [4.98, 5.67, 4.38], [2.37, 9.99, 2.81], [3.6, 7.47, 3.07], [6.47, 7.61, 3.08], [10.31, 5.14, 10.11], [6.97, 2.24, 0.94], [4.28, 2.77, 0.03], [2.61, 5.57, 9.59], [3.39, 1.54, 7.97], [10.29, 6.37, 4.94], [1.72, 5.78, 2.01], [1.29, 5.54, 7.35], [4.8, 1.28, 2.24], [9.36, 6.46, 2.11], [8.65, 7.28, 9.84], [9.86, 8.97, 6.64], [10.56, 10.08, 4.55], [9.7, 10.02, 9.51], [7.86, 3.41, 8.68], [4.73, 4.06, 8.09], [5.08, 3.03, 5.29], [1.53, 3.03, 0.91], [7.33, 8.8, 8.45], [8.54, 0.72, 7.54], [5.08, 7.99, 10.12], [6.66, 6.01, 8.67], [0.17, 4.24, 3.47], [9.28, 1.48, 5.27], [9.23, 5.82, 7.58], [2.8, 3.58, 6.63], [6.33, 0.58, 9.72], [8.76, 2.54, 3.08], [0.4, 7.64, 8.83], [1.01, 0.95, 6.88], [6.9, 6.81, 0.77], [4.89, 10.02, 7.34], [8.14, 4.37, 0.81], [2.35, 9.62, 5.68], [4.24, 5.82, 1.37], [9.68, 2.26, 10.34], [4.66, 9.3, 1.55], [7.86, 10.36, 3.29], [6.46, 5.31, 6.15], [8.53, 8.05, 4.32], [7.69, 5.0, 3.59], [0.72, 7.85, 3.32], [6.29, 7.98, 5.92], [3.41, 1.12, 4.34], [2.19, 5.65, 4.71], [1.38, 3.08, 8.85], [10.01, 0.15, 1.61], [1.46, 0.64, 10.25], [0.83, 1.66, 3.56], [3.09, 3.58, 3.12], [3.96, 6.57, 6.98], [2.76, 9.16, 8.71], [6.17, 1.84, 7.26], [3.93, 0.36, 10.4], [5.11, 9.65, 4.09], [0.15, 3.59, 6.0], [2.52, 8.02, 0.69]], "Ta": [[5.26, 7.5, 1.6], [7.62, 4.9, 7.6], [6.6, 0.04, 8.01], [2.81, 1.9, 9.92], [3.01, 10.25, 7.29], [6.78, 9.2, 4.58], [9.45, 0.69, 3.26], [9.41, 8.55, 8.54], [3.23, 5.13, 7.86], [3.41, 5.52, 3.36]]}}, "density": {"method": "The volume that VASP's r²SCAN+rVV10 gave after the learned potential's quench.", "known_error": "It was 4% from the measured density (root mean square) in 45 oxide glasses and dense films.", "g_per_cm3": 4.96}, "thermal_conductivity": {"method": "Calculated by the harmonic theory of Allen and Feldman, in r²SCAN+rVV10 without spin, by our plane-wave PAW DFT code. That relaxed the cell's atoms again at its volume, to 0.003 eV/Å, and found its force constants by perturbation theory, at 500 eV and Γ. They were interpolated to 4×4×4 wavevectors, with the long-ranged forces of the Born charges. A mode's diffusivity sums its couplings to the others by the heat flux, and we gave that sum's delta function a Gaussian's standard deviation of 1.4 meV, which is four spacings of the lower half of the modes. The modes have Bose–Einstein statistics, and the structure is frozen at every temperature. Anharmonicity, the long free paths of sound waves, any electrons' heat and a film's interfaces are left out.", "known_error": "It usually reads low, and it failed its check on films. For about 55 bulk oxide glasses at room temperature, it gave a median 0.8 of the measured value, and 0.65 to 1.1 for eight in ten. About a quarter of those were measured as diffusivities, which we multiplied by our own heat capacities. For 19 oxide and nitride films the median was 0.8 too, but that range was 0.5 to 1.6, and it predicted the changes between one laboratory's films no better than assuming none. In–Zn and In–Ga–Zn oxides read 0.45 to 0.75, and no oxide of Hf or Zr could be checked. Other temperatures are nearly unchecked, and the cold values can be much lower still, as Si₃N₄'s was at 100 K.", "at_300_k_w_per_m_k": 0.964, "along_x_y_and_z_at_300_k_w_per_m_k": [0.999, 0.953, 0.939], "by_temperature_w_per_m_k": {"100 K": 0.392, "150 K": 0.599, "200 K": 0.757, "250 K": 0.876, "300 K": 0.964, "400 K": 1.08, "500 K": 1.15, "600 K": 1.19}}, "dielectric_response": {"method": "Perturbation theory in r²SCAN+rVV10 by our DFT code, on a shifted 2×2×2 mesh, with the ions' part from the harmonic modes at Γ. One soft mode can dominate that part in a cell.", "known_error": "These weren't themselves checked against measurements. In 356 oxide cells both constants were a median 2% above those of a method in VASP, whose static constant erred by about 25% against measured oxides. That one was 1.6 to 1.8 times too high for five of nine films with much La or Zr, and only 0.4 to 0.6 of the four highest measured constants, those of Nb₂O₅, SrTa₂O₆, LaLuO₃ and a bismuth borate.", "electronic_dielectric_constant": 3.24, "static_dielectric_constant": 10.7, "mean_born_charges_e": {"Al": 2.96, "O": -1.99, "Ta": 5.03}}, "run_times": ["r²SCAN+rVV10 relaxation, perturbation theory with a field and Allen–Feldman sums in our DFT code (100 atoms): 424 s on 16 vCPUs (AMD EPYC)."]}